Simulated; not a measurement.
{"formula": "CoNi6Rh2", "space_group": "C2/m", "property": "magnetocrystalline anisotropy and orbital moments", "method": {"name": "r²SCAN with spin–orbit coupling, in the projected form, by second variation, summed by tetrahedra, without the spins' canting", "program": "dft", "known_error": "On 20 ferromagnetic metals in our tests, given their measured structures and orders, it had the measured easy direction for 16 and the anisotropy constant within a factor of two for 10, but another order can reverse its sign. r²SCAN has no unique form for spins that can tilt. On 60 random magnets with small cells, in the DFT code but with smearing, older PAW data and coarser k-meshes, the spin–orbit part in its multicollinear form, which we trust less, differed from the projected form's by a median of 21%, and had the other sign for 6."}, "notes": ["The anisotropy field is 2K/M, the magnetic hardness is √(K/μ₀M²), and the bound on the energy product is for a coercivity as large as that field.", "The anisotropy is for 0 K, and includes the dipolar energy. We haven't tested the orbital moments against measurements.", "An element's sites are numbered as they come in the structure.", "The remaining notes are on the crystal's structure and ground state.", "r²SCAN puts the magnetic metals Cr, Fe and Co too low in energy beside many of their compounds, so one that has been made can seem unstable, most of all where that element is among its competing phases.", "r²SCAN can give a metal moments that are too large, or that the real one lacks, and can choose the wrong order."], "structure": {"cell": {"a": 8.084, "b": 3.557, "c": 7.587, "beta": 109.65}, "sites": [["Co", "2a", 0, 0, 0], ["Ni", "4i", 0.0049, 0, 0.6801], ["Ni", "4i", 0.3298, 0, 0.1057], ["Ni", "4i", 0.3418, 0, 0.7887], ["Rh", "4i", 0.3331, 0, 0.4391]], "relaxed_in": "r²SCAN", "starting_structure": "a calculated one from the Alexandria database"}, "values": {"anisotropy_constant_MJ_per_m3": 0.72, "anisotropy_energy_meV_per_magnetic_atom": 0.066, "easy_axis": "[2 0 −3]", "hard_axis": "[1 0 0.91]", "direction_is_clear_of_the_k_point_error": true, "anisotropy_field_T": 2.0, "magnetic_hardness_parameter": 1.03, "bound_on_the_energy_product_kJ_per_m3": 168, "spin_magnetisation_T": 0.92, "orbital_moments_μB": {"spins along [2 0 −3]": {"Co": 0.088, "Ni1": 0.055, "Ni2": 0.054, "Ni3": 0.06, "Rh": 0.047}, "spins along b": {"Co": 0.079, "Ni1": 0.053, "Ni2": 0.052, "Ni3": 0.058, "Rh": 0.045}}}, "ground_state": {"method": "r²SCAN", "program": "dft", "energy_above_hull_meV_per_atom": 24, "magnetic_order": "ferromagnetic"}, "notes_on_the_results": {"notes": ["Spin–orbit coupling is added to the collinear state by second variation. In r²SCAN the spin moments within atomic spheres are Co 2.08, Ni1 0.86, Ni2 0.86, Ni3 0.89, Rh 0.71 μB. The magnetic atoms are taken to be those of Co, Ni1, Ni2 and Ni3.", "The easiest direction is [2 0 −3]. Spins along b cost 0.066 meV per magnetic atom more, and along [1 0 0.91], the hardest, 0.136. The barrier between the first two is K = 0.72 MJ/m³, to within about 0.09 from the k-points and how they are summed.", "In meV per magnetic atom, the energy along b less that along [2 0 −3] is made of +0.050 from spin–orbit coupling in second variation with smearing, +0.016 from removing the smearing and −0.001 from the dipolar fields between the atoms (without a sample's shape). Half the change in each element's spin–orbit energy is Co +0.037, Ni −0.011, Rh +0.022. That splits what two elements cause together equally between them, and would add up to the first part if second order were exact.", "Orbital moments are means over a site's atoms, projected on orthogonalised (Löwdin) atomic orbitals, in second variation, and positive where parallel to the atom's spin.", "The dipolar part is summed over the spin density of the run without spin–orbit coupling. It leaves out each atom's field on itself, taking an atom to be all the points that lie nearest to it.", "In its projected form, r²SCAN sees the spin density only along the direction that is being tested, so a tilt of the spins away from that direction has no exchange field. Symmetry lets the spins cant when they lie along some of these directions. The projected form leaves out the energy of that canting, which can exceed the whole anisotropy, and reverse its sign.", "The finest k-mesh has 11,664 points. The directions' energies are summed on it by tetrahedra, which have no smearing but converge more slowly with the k-mesh. The density, the spin and orbital moments and the elements' shares have a Gaussian smearing of 0.1 eV. The PAW data and the cutoff, of 561 eV, are the defaults of the DFT code."]}, "run_times": {"this_property": ["r²SCAN single point (9 atoms, 432 k-points, spin-polarised): 31 s on 8 vCPUs (Intel Xeon).", "NumPy and SciPy, dipolar sum over the spin density: 3 s on 8 vCPUs (Intel Xeon).", "r²SCAN single point with force-theorem magnetic anisotropy, continued from the converged state, 2 runs (9 atoms, 432 k-points, spin-polarised): 5.5 min (3,456-point k-mesh for the non-self-consistent bands) and 14 min (11,664-point k-mesh for the non-self-consistent bands) on 8 vCPUs (Intel Xeon).", "Together these used 2.7 vCPU-hours."]}}